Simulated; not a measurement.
{"formula": "FeO", "space_group": "C2/m", "property": "the band gap in LAK, TASK, mTASK or HLE17, semilocal stand-ins for a hybrid", "method": {"name": "a meta-GGA made for gaps, starting from the crystal as relaxed in r²SCAN+U (U = 2.5 eV on Fe)", "program": "VASP 6.6.1", "settings": {"functional": "LAK"}, "run_in": "LAK", "in_general": "Each meta-GGA is self-consistent on the ground state's structure and magnetic order, without spin–orbit coupling. Against measured gaps, our mean signed errors for s–p semiconductors and for insulators over 4.5 eV were: TASK +0.1 and −0.5 eV, mTASK +0.4 and +0.5, LAK −0.2 and −2.4, HLE17 −0.3 and −1.7, and r²SCAN −0.6 and −2.5. All were low for oxides with empty d shells, and TASK averaged −0.7 in oxides and fluorides. VASP gives the levels, and our own scripts find the band edges. Any check in GPAW calls Libxc through a wrapper of our own for LAK and HLE17, and makes some of its PAW files afresh.", "caveats": ["Real wüstite lacks some of its Fe. This is ideal FeO, starting from the slightly rhombohedral cell that was measured at 10 K."]}, "caution": "Some of these results are doubtful; see the notes after them.", "values": {"band_gap_in_LAK_in_eV": 0.53, "excess_of_the_least_direct_gap_over_the_band_gap_in_LAK_in_eV": 0.14}, "structure": {"cell": {"a": 5.113, "b": 3.202, "c": 3.185, "beta": 127.23}, "sites": [["Fe", "2a", 0, 0, 0], ["O", "2d", 0, 0.5, 0.5]], "relaxed_in": "r²SCAN+U (U = 2.5 eV on Fe)", "starting_structure": "a measured one from the Crystallography Open Database"}, "notes_on_the_results": {"notes": ["Band gap in LAK, by VASP, on the structure and in the magnetic order that r²SCAN+U gave: 0.53 eV, indirect. The least direct gap is 0.67 eV. That is in the zone of the magnetic cell, which is twice as large as the crystal's primitive cell and folds its bands. It has no U, but was started by a run in r²SCAN with one, in the ground state's filling of the d orbitals, and ended with markedly different occupations.", "Band gap in r²SCAN+U itself, by our DFT code in the ground state: 1.77 eV, indirect.", "Moments within atomic spheres in LAK: Fe 3.34 μB (r²SCAN+U has 3.37)."], "on_the_method": {"caveats": ["The run that gave this gap has no U, but was started by a run in r²SCAN with one, in the ground state's filling of the d orbitals, and ended with markedly different occupations."]}}, "run_times": {"this_calculation": ["VASP, LAK ground state and band-edge search, including its r²SCAN+U start (4 atoms, 240 k-points, spin-polarised): 5.1 min on 16 vCPUs (AMD EPYC)."]}}